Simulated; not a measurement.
{"material": "amorphous Ge₁₄Te₄₆Se₄₀", "family": "selector and phase-change alloys", "design": {"base": "Te", "second": "Ge", "second_percent": 14, "third": "Se", "third_percent": 40, "fourth": null, "fourth_percent": 0}, "nominal_atomic_percent": {"Ge": 14.0, "Se": 40.0, "Te": 46.0}, "method": "One cell of this glass, which learned potentials quenched from the melt and DFT then relaxed. One cell's values scatter about the glass's. The melts were cooled under a load, which was chosen to bring six trial glasses near their measured densities. So fast a quench leaves more disorder than a real glass has, and the composition may really crystallise or unmix. The cells were relaxed in r²SCAN+rVV10 at one k-point, without spin, first by VASP and then more tightly by our DFT code, which moved this cell's atoms by up to 0.59 Å. The density, the neighbours, the spectrum and HSE06's levels are our DFT code's, of the cells as it left them. The moduli, the formation energy and any dielectric constant are VASP's, of the cells as VASP had left them. A cell counts as relaxed if no force is over 0.15 eV/Å. A learned potential proposes how the ions follow a strain or a field, and directions in which it slides are pinned. That can leave one cell's modulus a fifth too high. The moduli are Voigt's averages, an upper bound. Neighbours are counted within 0.4 Å of the sum of their covalent radii but not across four-membered rings, and their means are over the atoms. The mean bond length averages each kind of bond's median. The formation energy is from the elements' crystals and molecules, whose runs had their own cutoff and k-meshes, with no correction. The electrons' responses are plain r²SCAN's. The spectrum is our DFT code's, of independent electrons on a 2×2×2 mesh, with the empty bands raised by HSE06's shift. Tauc's line is fitted where α is 100,000 to 400,000 per cm. The index is at 1550 nm, from that spectrum alone. The index leaves out the defects' absorption, below the Tauc gap or under 0.25 eV in r²SCAN. From that cut up to the foot of the range of Tauc's fit, or to 0.2 eV above the cut if that is higher, ε₂ is capped by a curve of Tauc's form, (1 − cut/E)², which is scaled to meet the spectrum there, so that ε₂ falls to zero with no step. That shape is a choice. The cut, and the share of ε₂ that the cap keeps, are the whole glass's. A nearly gapless cell's index can be a fifth from the others'. In plain r²SCAN this cell's gap is 0.33 eV at Γ, but 0.26 eV on the spectrum's mesh, so a gap at Γ overstates its band gap.", "check_against_measurements": {"summary": "Against measurements on chalcogenide films and glasses, this method's mean error, and its root-mean-square error in a change, were: density 3% low and 4% (32 cases, and 1 with no value); Young's modulus 14% low and 20% (32 cases); index 7% high and 11% (18 cases); dielectric constant κ 4% high and 24% (8 cases, and 2 with no value); Tauc gap 22% low and 29% (27 cases). Over amorphous materials of all sorts, they were 1% high and 2% for 50 bond lengths, and 1% high and 13% for 53 coordination numbers. Between like materials the Tauc gap did no better than predicting no change. There were too few cases to judge dielectric constant κ. No formation energy or thermal conductivity was compared. The check didn't have the cap on the spectrum, or our DFT code's relaxation, spectra and levels, so the errors with those are untested.", "properties": {"density": {"bar": "met", "least_change_taken_as_resolved": "10%"}, "Young's modulus": {"bar": "missed, with an error in a change of 20%, against a bar of 13% and 44% for predicting no change", "least_change_taken_as_resolved": "22%"}, "refractive index": {"bar": "missed, with an error in a change of 11%, against a bar of 3.5% and 22% for predicting no change", "least_change_taken_as_resolved": "13%"}, "mean bond length": {"bar": "missed, with an error in a change of 2.7% among films, against a bar of 2% and 22% for predicting no change", "least_change_taken_as_resolved": "4%"}, "mean coordination number": {"bar": "missed, with an error in a change of 13% (15% among films), against a bar of 10% and 69% for predicting no change", "least_change_taken_as_resolved": "17%"}}, "failed": {"Tauc gap, between like materials": "an error in a change of 29%, against a bar of 9% and 24% for predicting no change"}}, "atoms_in_the_cell": {"Ge": 14, "Se": 40, "Te": 46}, "density_g_per_cm3": 4.984, "youngs_modulus_gpa": null, "mean_coordination": 2.34, "mean_bond_length_angstrom": 2.561, "formation_energy_ev_per_atom": -0.018, "refractive_index": 3.476, "tauc_gap_ev": 0.959, "bulk_modulus_gpa": null, "shear_modulus_gpa": null, "hse06_gap_between_levels_at_gamma_ev": 0.512, "failures": ["It gave no response to a field. The electrons didn't reach self-consistency."], "structure_from_the_learned_potential": {"cubic_cell_side_angstrom": 14.867, "positions_angstrom": {"Ge": [[4.147, 1.017, 3.483], [0.316, 13.607, 6.048], [10.024, 7.791, 5.702], [14.328, 10.609, 7.737], [11.963, 11.293, 13.024], [6.196, 14.222, 1.129], [9.457, 5.088, 11.284], [0.017, 5.997, 1.892], [2.607, 13.671, 1.119], [14.766, 11.496, 0.071], [2.685, 0.421, 6.821], [6.68, 3.638, 11.152], [1.414, 5.432, 13.646], [11.714, 6.4, 3.544]], "Se": [[7.769, 1.108, 1.172], [5.666, 14.058, 3.434], [4.253, 0.024, 14.761], [7.458, 14.196, 10.169], [6.828, 12.053, 0.354], [14.182, 3.816, 2.515], [2.617, 13.025, 6.084], [13.752, 7.6, 3.218], [2.333, 6.149, 2.413], [14.355, 6.495, 14.501], [10.249, 13.568, 3.098], [3.086, 0.514, 9.184], [14.227, 6.493, 10.649], [12.437, 11.548, 0.491], [3.266, 6.853, 14.259], [0.284, 10.62, 12.758], [0.496, 1.1, 6.065], [8.943, 2.809, 10.651], [11.157, 9.856, 6.095], [9.929, 12.48, 12.608], [9.87, 7.882, 3.311], [4.287, 1.782, 5.771], [10.673, 5.117, 13.333], [4.664, 3.008, 2.39], [6.085, 11.542, 7.66], [1.334, 5.398, 11.229], [7.274, 5.866, 11.711], [7.999, 7.812, 6.865], [10.513, 6.314, 9.562], [8.067, 4.72, 4.028], [1.982, 0.165, 2.96], [1.086, 9.86, 9.333], [11.529, 5.924, 5.881], [5.323, 3.489, 9.248], [0.129, 10.369, 5.46], [13.74, 12.349, 11.844], [0.516, 13.802, 0.013], [5.768, 2.568, 13.013], [1.8, 3.233, 14.491], [14.125, 13.014, 8.143]], "Te": [[5.52, 14.468, 11.853], [13.754, 12.48, 4.271], [12.702, 4.627, 9.446], [6.301, 8.059, 1.236], [8.746, 8.685, 9.668], [12.35, 3.229, 12.856], [8.312, 2.398, 7.287], [5.036, 7.64, 8.504], [11.892, 2.594, 5.127], [8.428, 4.563, 1.519], [8.029, 2.146, 4.605], [14.766, 1.112, 11.647], [8.294, 11.146, 2.258], [3.023, 9.727, 7.584], [4.704, 9.623, 4.591], [10.257, 12.584, 9.194], [7.055, 11.145, 4.894], [5.865, 7.246, 3.93], [1.6, 7.604, 6.153], [12.126, 9.407, 8.413], [8.482, 1.634, 13.643], [3.514, 11.23, 1.15], [11.335, 0.987, 14.144], [11.731, 4.372, 1.888], [0.383, 4.78, 6.015], [14.576, 2.339, 9.206], [2.596, 4.049, 3.899], [3.883, 7.562, 11.823], [8.956, 13.825, 5.361], [2.449, 2.064, 12.336], [6.806, 5.319, 7.925], [11.353, 13.363, 6.861], [5.959, 5.479, 0.414], [2.128, 4.103, 8.05], [11.178, 2.183, 7.709], [4.095, 12.063, 11.59], [6.673, 14.058, 7.743], [5.853, 9.223, 12.889], [12.343, 0.265, 3.476], [2.209, 13.014, 9.75], [11.942, 8.806, 12.349], [6.379, 10.402, 10.215], [9.181, 8.809, 12.501], [11.126, 14.362, 11.322], [1.12, 10.116, 1.874], [3.911, 5.978, 6.566]]}}, "structure_relaxed_by_dft": {"cubic_cell_side_angstrom": 14.958, "positions_angstrom": {"Ge": [[4.023, 1.042, 3.416], [0.161, 13.484, 6.083], [10.125, 7.94, 5.857], [14.242, 10.586, 8.054], [12.165, 11.118, 12.999], [6.248, 14.32, 1.213], [9.429, 5.012, 11.445], [0.045, 6.136, 1.739], [2.652, 13.716, 1.008], [0.009, 11.467, 0.009], [2.482, 0.306, 6.732], [6.742, 3.505, 11.204], [1.593, 5.436, 13.668], [11.877, 6.709, 3.572]], "Se": [[7.827, 1.112, 1.284], [5.617, 14.235, 3.507], [4.364, 14.931, 14.808], [7.512, 14.39, 10.152], [6.878, 12.127, 0.547], [14.234, 4.045, 2.535], [2.498, 13.025, 5.935], [13.822, 7.883, 2.858], [2.335, 6.275, 2.363], [14.549, 6.472, 14.383], [10.609, 13.97, 3.163], [2.979, 0.395, 9.075], [14.902, 6.581, 10.512], [12.62, 11.535, 0.361], [3.341, 6.925, 14.368], [0.429, 10.426, 12.85], [0.226, 0.896, 6.088], [9.012, 2.764, 10.732], [10.894, 10.103, 6.556], [10.121, 12.279, 12.53], [9.973, 8.115, 3.456], [3.957, 1.815, 5.698], [10.821, 4.985, 13.377], [4.708, 3.024, 2.412], [5.748, 11.872, 7.809], [1.718, 5.27, 11.261], [7.234, 5.727, 11.889], [8.058, 7.698, 6.909], [10.377, 6.351, 9.687], [8.098, 4.932, 4.146], [1.903, 0.163, 2.772], [1.116, 9.684, 9.307], [11.865, 6.281, 5.933], [5.334, 3.332, 9.334], [14.538, 10.103, 5.699], [14.025, 12.076, 11.824], [0.664, 13.757, 14.681], [5.888, 2.368, 13.065], [1.922, 3.237, 14.573], [14.327, 12.994, 8.301]], "Te": [[5.604, 14.72, 11.84], [13.451, 12.169, 4.612], [13.126, 4.714, 10.12], [6.112, 8.203, 1.256], [8.798, 8.385, 9.733], [12.413, 3.051, 12.766], [8.289, 2.417, 7.327], [5.049, 7.463, 8.539], [11.51, 2.911, 4.86], [8.472, 4.765, 1.626], [7.654, 2.423, 4.705], [14.872, 1.007, 11.599], [8.352, 11.244, 2.459], [2.985, 9.791, 7.446], [4.802, 9.874, 4.715], [10.387, 12.792, 9.242], [7.146, 11.378, 4.984], [6.107, 7.565, 4.027], [1.927, 7.924, 5.735], [11.914, 9.589, 8.848], [8.662, 1.521, 13.889], [3.597, 11.299, 1.159], [11.423, 0.761, 14.353], [11.776, 4.615, 1.959], [0.329, 4.51, 5.927], [14.575, 2.513, 9.28], [2.517, 4.128, 3.856], [4.093, 7.608, 11.953], [9.19, 14.001, 5.359], [2.398, 1.945, 12.456], [6.742, 5.215, 8.077], [11.386, 13.951, 7.051], [6.0, 5.564, 0.575], [2.169, 4.372, 7.972], [11.123, 2.406, 7.571], [4.216, 12.011, 11.578], [6.746, 14.312, 7.719], [6.07, 9.296, 12.933], [12.547, 0.65, 3.695], [2.357, 12.915, 9.737], [12.074, 8.624, 12.428], [6.22, 10.654, 10.114], [9.245, 8.72, 12.595], [11.328, 14.399, 11.702], [1.173, 10.33, 2.001], [3.948, 5.97, 6.427]]}}, "structure_as_vasp_had_left_it": {"cubic_cell_side_angstrom": 14.951, "positions_angstrom": {"Ge": [[4.068, 1.036, 3.414], [0.151, 13.634, 6.076], [10.12, 7.876, 5.832], [14.375, 10.725, 7.989], [12.114, 11.174, 13.037], [6.25, 14.309, 1.161], [9.514, 5.037, 11.427], [0.088, 6.146, 1.815], [2.656, 13.706, 1.023], [14.933, 11.476, 0.015], [2.524, 0.376, 6.749], [6.798, 3.541, 11.214], [1.49, 5.42, 13.692], [11.882, 6.645, 3.578]], "Se": [[7.844, 1.097, 1.226], [5.652, 14.208, 3.464], [4.34, 14.94, 14.787], [7.49, 14.355, 10.165], [6.846, 12.1, 0.487], [14.304, 4.031, 2.602], [2.465, 13.063, 6.004], [13.857, 7.844, 3.009], [2.395, 6.291, 2.379], [14.497, 6.521, 14.481], [10.508, 13.939, 3.167], [2.92, 0.487, 9.107], [14.479, 6.484, 10.728], [12.59, 11.569, 0.408], [3.323, 6.842, 14.333], [0.369, 10.473, 12.826], [0.306, 1.046, 6.035], [9.066, 2.786, 10.723], [11.147, 9.989, 6.368], [10.066, 12.343, 12.573], [9.984, 8.066, 3.43], [4.07, 1.802, 5.705], [10.836, 5.022, 13.419], [4.753, 2.997, 2.364], [5.756, 11.843, 7.819], [1.474, 5.339, 11.274], [7.314, 5.763, 11.871], [8.06, 7.761, 6.903], [10.429, 6.385, 9.671], [8.119, 4.913, 4.081], [1.936, 0.146, 2.812], [1.202, 9.875, 9.333], [11.787, 6.14, 5.928], [5.374, 3.354, 9.352], [14.841, 10.349, 5.644], [13.948, 12.151, 11.836], [0.633, 13.772, 14.744], [5.935, 2.399, 13.078], [1.804, 3.223, 14.622], [14.274, 13.132, 8.294]], "Te": [[5.573, 14.673, 11.848], [13.515, 12.282, 4.558], [12.949, 4.627, 9.555], [6.106, 8.116, 1.245], [8.834, 8.462, 9.718], [12.474, 3.095, 12.985], [8.326, 2.45, 7.32], [5.079, 7.578, 8.559], [11.567, 2.88, 4.89], [8.511, 4.738, 1.562], [7.695, 2.407, 4.691], [14.817, 0.984, 11.679], [8.252, 11.177, 2.439], [3.067, 9.784, 7.381], [4.691, 9.756, 4.661], [10.337, 12.641, 9.244], [7.017, 11.311, 4.961], [6.027, 7.429, 4.006], [1.766, 7.721, 6.012], [12.075, 9.616, 8.713], [8.611, 1.565, 13.806], [3.596, 11.278, 1.115], [11.438, 0.775, 14.244], [11.843, 4.55, 1.976], [0.43, 4.621, 5.92], [14.602, 2.434, 9.311], [2.621, 4.146, 3.845], [4.04, 7.513, 11.899], [9.065, 13.941, 5.362], [2.338, 1.968, 12.501], [6.753, 5.245, 8.078], [11.29, 13.776, 7.019], [6.013, 5.488, 0.508], [2.171, 4.278, 8.049], [11.172, 2.31, 7.607], [4.181, 12.025, 11.572], [6.717, 14.294, 7.731], [6.015, 9.219, 12.901], [12.487, 0.587, 3.665], [2.343, 12.949, 9.704], [12.058, 8.68, 12.466], [6.242, 10.623, 10.151], [9.234, 8.733, 12.585], [11.293, 14.377, 11.58], [1.177, 10.267, 1.948], [3.967, 5.948, 6.559]]}}, "notes_on_the_results": {"why_null": "Values of youngs_modulus_gpa, bulk_modulus_gpa and shear_modulus_gpa that aren't known to be sound are left out."}, "run_times": ["melt and quench on a learned NEP in LAMMPS, and an anneal on PET-MAD-S 1.6, 6 runs (100 atoms): 646 to 1,475 s each on 4 vCPUs (AMD EPYC, Intel Xeon).", "r²SCAN+rVV10 relaxation in our DFT code, 6 runs (100 atoms): 146 to 352 s each on 8 vCPUs (AMD EPYC).", "r²SCAN optical spectrum and HSE06 levels in our DFT code, 6 runs (100 atoms): 116 to 274 s each on 16 vCPUs (AMD EPYC, Intel Xeon)."]}